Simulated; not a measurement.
{"molecule": "BI2", "what": "The cross section and rate for the ionisation of boron diiodide by electrons, with its polarisability, in the gas", "formula": "BI2", "about": "Each species is calculated as one molecule in vacuum, in its lowest form found. Molecules are chosen to fill series, and some have never been made.", "series": ["The ions of MI2, in the gas", "The ions of BIX, in the gas", "The ions of BX2, in the gas", "The ions of BH₂₋ₙIₙ, in the gas", "The ions of BMe₂₋ₙIₙ, in the gas", "The ions of BF₂₋ₙIₙ, in the gas", "The ions of BCl₂₋ₙIₙ, in the gas", "The ions of BBr₂₋ₙIₙ, in the gas", "The ions of BIₙ, in the gas"], "method": {"structure": "The lowest form found of the neutral, a doublet, from starts that the learned potential OrbMol-v2 proposed. It was relaxed in ωB97X-D3(BJ), in PySCF.", "cross_section": "The binary-encounter-Bethe (BEB) model of Kim and Rudd (Phys. Rev. A 50, 3954), a formula with no fitted constant, on the binding and kinetic energies of Hartree–Fock orbitals from PySCF 2.15.1. Those are in def2-TZVP. The level with the largest share (88%) of the orbital that ωB97X-D3(BJ)'s ion lacks is moved to ωB97M-V's vertical ionisation energy, as is any that lies above that, and the others keep Hartree–Fock's energies, which are often too deep. The rates depend strongly on those levels, so they're rougher than the peak. It's the total over all the ions that a collision gives, but leaves out excitation followed by autoionisation. Orbitals of like energies are listed together. Atoms beyond Ne have that basis uncontracted, and SBKJC core potentials, after Huo and Kim (Chem. Phys. Lett. 319, 576). Ionisation from those cores is left out.", "on_G₀W₀'s_levels": "The same sum, on ωB97X-D3(BJ)'s orbitals in that basis, with their binding energies from PySCF's G₀W₀ (density-fitted, by analytic continuation), and with no level moved. Each estimates a band of the photoelectron spectrum, without spin–orbit coupling, though beyond about 20 eV a real band often breaks up into satellites. Levels that DFT puts deeper than 40 eV only keep DFT's energies, and are marked so. A level's make-up is Löwdin's, in the free atoms' orbitals. Each spin has levels of its own, which only roughly stand for the ion's multiplets.", "dipole_and_polarisability": "ωB97M-V without its VV10 term, in PySCF, with all electrons in x2c-TZVPPall and diffuse functions. The polarisability is the electronic part alone, from the dipole in small static fields."}, "checks_against_measurements": ["On 13 measured peak cross sections of main-group molecules (etchants, CO2 and halides of Si, Ga, Ge and Sn), BEB on Hartree–Fock's levels is off by a mean of 1.54 Å² (20.6%), and it misses the limits that were set beforehand (20% in values, 50% in their differences, and 85% of those with the right sign). Its mean signed error is -9.8%, and its largest is 3.71 Å². Its differences between related molecules are 38% off, and 10 of the 11 that are clearly not zero have the right sign. On those 13, BEB on G₀W₀'s levels is off by 22.7%, and misses the limits too. On 7 more (alcohols, oxides of nitrogen and C2H2), which are too few to judge, the two are off by 12.5% and 20.6%, or 16.1% and 19.5% with a rough value for SiMe4.", "The rates, and the cross sections away from the peak, aren't checked.", "On 240 measured photoelectron bands up to 20 eV, of 50 small closed-shell molecules with no metal (matched in order), G₀W₀ is off by a mean of 0.24 eV (1.6%) and at most 1.0 eV, which passes the limit of 3% that was set beforehand. On 58 measured first bands of closed shells, many with heavy atoms, G₀W₀ is off by a mean of 0.15 eV (1.3%) and at most 0.5 eV, which passes the limit of 3% that was set beforehand. Radicals' aren't checked.", "On 16 measured polarisabilities (of hydrides, halides, three metallocenes and OsO4), ωB97M-V is off by a mean of 0.31 Å³ (3.6%), which passes the limit of 6% that was set beforehand, as do its trends. It had no case like this one, so this counts as unchecked."], "vertical_ionisation_energy_eV": {"ωB97M-V": 7.79, "PBE0-D3(BJ)": 7.91, "r²SCAN-D4": 7.92, "B2GP-PLYP-D3(BJ)": 7.74, "CCSD(T)": 7.74}, "Hartree–Fock_orbitals_[binding_eV,kinetic_eV,electrons]": [[8.9, 19.9, 1, "moved to the ionisation energy"], [10.2, 14.1, 2], [10.5, 13.4, 2], [11.3, 12.4, 1], [11.6, 12.3, 2], [12.7, 14.8, 1], [12.8, 16.9, 1], [13.2, 16.8, 1], [15.8, 19.6, 1], [17.1, 21.9, 1], [24.8, 11.1, 2], [25.9, 12.0, 2], [210.2, 297.0, 2]], "BEB_cross_section_Å²": {"8 eV": 0.033, "10 eV": 0.358, "12 eV": 1.38, "15 eV": 3.7, "20 eV": 6.89, "30 eV": 10.3, "50 eV": 12.2, "70 eV": 12.0, "100 eV": 11.0, "200 eV": 7.94, "500 eV": 4.34, "1000 eV": 2.56}, "its_peak": {"eV": 54, "Å²": 12.3}, "BEB_rate_coefficient_for_Maxwellian_electrons_m³_per_s": {"kT = 2 eV": {"value": 7.4e-16, "with_the_methods'_highest_and_lowest_ionisation_energies": [7.1e-16, 7.5e-16]}, "kT = 3 eV": {"value": 4.9e-15, "with_the_methods'_highest_and_lowest_ionisation_energies": [4.8e-15, 4.9e-15]}, "kT = 5 eV": {"value": 2.6e-14, "with_the_methods'_highest_and_lowest_ionisation_energies": [2.6e-14, 2.6e-14]}, "kT = 10 eV": {"value": 1.1e-13, "with_the_methods'_highest_and_lowest_ionisation_energies": [1.1e-13, 1.1e-13]}}, "on_G₀W₀'s_levels": {"G₀W₀_levels_[binding_eV,kinetic_eV,electrons,make-up]": [[8.2, 21.7, 1, "46% I 5p, 34% B 2p"], [10.0, 14.3, 2, "100% I 5p"], [10.2, 13.6, 2, "100% I 5p"], [11.1, 12.7, 2, "82% I 5p"], [11.4, 12.7, 1, "77% I 5p, 21% B 2p"], [11.7, 14.0, 1, "65% I 5p, 28% B 2p"], [12.4, 17.1, 1, "71% I 5p"], [12.7, 17.1, 1, "71% I 5p"], [15.0, 20.6, 1, "53% I 5p, 27% B 2s"], [15.6, 22.0, 1, "47% I 5p, 34% B 2s"], [21.6, 11.3, 2, "78% I 5s, 21% B 2p"], [22.4, 12.1, 2, "74% I 5s"], [189.5, 296.6, 2, "100% B 1s", "DFT's"]], "BEB_cross_section_Å²": {"10 eV": 0.265, "12 eV": 1.46, "15 eV": 3.97, "20 eV": 7.33, "30 eV": 11.1, "50 eV": 13.0, "70 eV": 12.7, "100 eV": 11.6, "200 eV": 8.36, "500 eV": 4.56, "1000 eV": 2.68}, "its_peak": {"eV": 54, "Å²": 13.0}, "BEB_rate_coefficient_for_Maxwellian_electrons_m³_per_s": {"kT = 2 eV": 7.4e-16, "kT = 3 eV": 5.1e-15, "kT = 5 eV": 2.8e-14, "kT = 10 eV": 1.2e-13}, "agreement": "Its first level, at 8.16 eV, is 4% above ωB97M-V's vertical ionisation energy without its spin–orbit shift. Its peak is 6% above that on Hartree–Fock's levels, and its rate at kT = 3 eV is 4% above theirs."}, "in_ωB97M-V": {"dipole_moment_D": 0.57, "mean_polarisability_Å³": 13.1}, "atoms_in_ωB97X-D3(BJ)_Å": "B 0.000 0.000 0.000; I -1.951 -0.389 0.607; I 1.178 -1.169 -1.254", "run_times": ["ωB97X-D3(BJ) relaxations of a neutral species, with its vibrations, and its single points in four functionals and with spin–orbit coupling, and its ions at that structure, its Hartree–Fock orbitals and its dipole in small fields, in PySCF (3 atoms): 299 s on 4 vCPUs (AMD EPYC).", "ωB97X-D3(BJ) single points of a neutral and its cation, with the neutral's Hartree–Fock orbitals and G0W0 levels, in PySCF (3 atoms): 38 s on 4 vCPUs (AMD EPYC)."]}